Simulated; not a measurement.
{"formula": "Zn2Se3O8", "space_group": "C2/c", "property": "electric field gradients and quadrupole couplings", "method": {"name": "r²SCAN", "program": "dft", "known_error": "In our tests on 74 crystals, 83 quadrupole couplings of various elements lay typically 10% from the measured ones, and within 25% four times in five, though small ones can be far off."}, "notes": ["The gradients are for atoms at rest. Vzz is the tensor's principal value of largest size. A coupling is the size of eQVzz/h, for the isotope's tabulated quadrupole moment Q (Stone, IAEA, INDC(NDS)-0833, 2021). A site's number counts its element's sites in the structure's order.", "The remaining notes are on the crystal's structure and ground state.", "The gap in r²SCAN is typically 20 to 30% too narrow, by our tests."], "caution": "Some of these results are doubtful; see the notes after them.", "values": {"sites": {"Zn": {"Vzz_1e21_V_per_m2": -2.02, "asymmetry": 0.82, "Vzz_axis": "at 81° to its shortest bond (to O)", "isotope": "67Zn", "quadrupole_coupling_size_MHz": 5.97, "highest_NQR_line_MHz": 1.63}, "Se1": {"Vzz_1e21_V_per_m2": -40.4, "asymmetry": 0.82}, "Se2": {"Vzz_1e21_V_per_m2": -36.9, "asymmetry": 0.11}, "O1": {"Vzz_1e21_V_per_m2": 14.8, "asymmetry": 0.24, "isotope": "17O", "quadrupole_coupling_size_MHz": 9.19, "highest_NQR_line_MHz": 2.72}, "O2": {"Vzz_1e21_V_per_m2": 13.6, "asymmetry": 0.71, "isotope": "17O", "quadrupole_coupling_size_MHz": 8.43, "highest_NQR_line_MHz": 2.34}, "O3": {"Vzz_1e21_V_per_m2": 13.2, "asymmetry": 0.63, "isotope": "17O", "quadrupole_coupling_size_MHz": 8.19, "highest_NQR_line_MHz": 2.3}, "O4": {"Vzz_1e21_V_per_m2": 14.0, "asymmetry": 0.3, "isotope": "17O", "quadrupole_coupling_size_MHz": 8.69, "highest_NQR_line_MHz": 2.56}}}, "structure": {"cell": {"a": 12.922, "b": 5.161, "c": 11.621, "beta": 101.7}, "sites": [["Zn", "8f", 0.2303, 0.176, 0.3526], ["Se", "4e", 0, 0.9059, 0.25], ["Se", "8f", 0.1448, 0.1531, 0.0674], ["O", "8f", 0.0763, 0.1039, 0.3457], ["O", "8f", 0.1091, 0.1157, 0.6403], ["O", "8f", 0.2016, 0.3413, 0.1858], ["O", "8f", 0.2463, 0.4943, 0.4604]], "relaxed_in": "r²SCAN", "starting_structure": "a guess, made by putting other elements into another crystal's structure, and relaxing or resizing it with learned potentials"}, "ground_state": {"method": "r²SCAN", "program": "dft", "energy_above_hull_meV_per_atom": 16, "magnetic_order": "none"}, "notes_on_the_results": {"notes": ["Where the asymmetry is near 1, Vzz's sign and axis say little."]}, "run_times": {"this_property": ["r²SCAN single point with electric field gradients (26 atoms, 98 k-points): 13 s on 16 vCPUs (AMD EPYC)."]}}